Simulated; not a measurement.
{"formula": "Sr2ZnWO6", "space_group": "I4/m", "property": "Seebeck coefficient against doping and temperature", "of": {"carriers": "holes"}, "method": {"name": "Boltzmann equation at a constant relaxation time, on r²SCAN's bands with spin–orbit coupling", "program": "The DFT code and BoltzTraP2 26.3.1"}, "notes": ["BoltzTraP2 interpolated the bands from 415 k-points that symmetry leaves distinct, and misses further points near the edges by about 1 meV.", "Each mass is that of one parabolic band with as many holes and the same conductivity or Seebeck coefficient.", "The values without an axis are for grains of all orientations side by side.", "While one sign of carrier conducts, the coefficient depends on how the relaxation time changes with energy, and not on its length. The second set of values has scattering in proportion to the density of states, which in doped crystals missed measurements by more, nearly always falling short, and sometimes had the wrong sign.", "Doping only moves the Fermi level in the static crystal's bands, which is crude at 10²¹ per cm³. Phonon drag and polarons are left out, and whether the crystal can be so doped or so heated isn't calculated.", "The remaining notes are on the crystal's structure and ground state.", "In a wide-gap oxide of Ti, V, Nb, Ta, Mo or W, the gap in r²SCAN is typically 0 to 15% below the measured edge of absorption, by our tests."], "caution": "Some of these results are doubtful; see the notes after them.", "values": {"net_doping_per_cm3": [1e+18, 1e+19, 1e+20, 1e+21], "seebeck_coefficient_microvolt_per_K": {"300 K": [679, 482, 293, 135], "600 K": [782, 584, 386, 196], "900 K": [824, 625, 427, 231]}, "seebeck_coefficient_with_scattering_by_density_of_states_microvolt_per_K": {"300 K": [566, 369, 185, 78], "600 K": [702, 504, 310, 143], "900 K": [766, 568, 371, 184]}, "seebeck_coefficient_by_axis_microvolt_per_K": {"a": {"300 K": [674, 476, 286, 124], "600 K": [771, 573, 376, 186], "900 K": [814, 616, 418, 223]}, "c": {"300 K": [695, 498, 313, 163], "600 K": [807, 609, 412, 218], "900 K": [842, 644, 445, 247]}}, "conductivity_over_relaxation_time_1e18_per_ohm_m_s": {"300 K": [0.025, 0.25, 2.4, 22], "600 K": [0.02, 0.2, 2.0, 19], "900 K": [0.017, 0.17, 1.7, 16]}, "conductivity_over_relaxation_time_by_axis_1e18_per_ohm_m_s": {"a": {"300 K": [0.028, 0.28, 2.7, 24], "600 K": [0.022, 0.22, 2.1, 19], "900 K": [0.017, 0.17, 1.7, 16]}, "c": {"300 K": [0.018, 0.18, 1.8, 18], "600 K": [0.018, 0.18, 1.8, 19], "900 K": [0.017, 0.17, 1.7, 17]}}, "fermi_level_below_the_valence_band_top_eV": {"300 K": [-0.13, -0.07, -0.01, 0.08], "600 K": [-0.33, -0.21, -0.09, 0.04], "900 K": [-0.56, -0.38, -0.2, -0.01]}, "conductivity_mass_in_electron_masses": {"300 K": [1.1, 1.1, 1.2, 1.3], "600 K": [1.4, 1.4, 1.4, 1.5], "900 K": [1.6, 1.6, 1.7, 1.7]}, "seebeck_mass_in_electron_masses": {"300 K": [4.2, 4.2, 4.5, 5.3], "600 K": [4.7, 4.7, 4.7, 4.7], "900 K": [4.3, 4.3, 4.3, 4.2]}, "highest_power_factor_over_relaxation_time_1e10_W_per_m_K2_s": {"300 K": 40, "600 K": 74, "900 K": 87}, "doping_at_that_power_factor_per_cm3": {"300 K": 1e+21, "600 K": 1e+21, "900 K": 1e+21}, "seebeck_coefficient_at_that_power_factor_microvolt_per_K": {"300 K": 137, "600 K": 196, "900 K": 231}, "gap_of_these_bands_eV": 3.33}, "structure": {"cell": {"a": 5.575, "c": 8.031}, "sites": [["Sr", "4d", 0, 0.5, 0.25], ["Zn", "2a", 0, 0, 0], ["W", "2b", 0, 0, 0.5], ["O", "4e", 0, 0, 0.2609], ["O", "8h", 0.2187, 0.3024, 0]], "relaxed_in": "r²SCAN", "starting_structure": "a calculated one from the Materials Project"}, "ground_state": {"method": "r²SCAN", "program": "dft", "energy_above_hull_meV_per_atom": 0, "magnetic_order": "none"}, "notes_on_the_results": {"notes": ["The bands have a gap of 3.33 eV, against a gap of 3.41 eV without spin–orbit coupling.", "Within 0.3 eV of their top, the valence bands have maxima at the zone-boundary point k = (0.5, 0, 0.5) (4 valleys) and at the zone-boundary point k = (0.5, 0, 0.5) (4 valleys, 0.16 eV lower). Here k is in the reciprocal axes of the conventional cell. Valleys with a barrier of under 15 meV between them count as one.", "The highest power factor is sought among the dopings of 10¹⁷ to 10²¹ per cm³ that give the coefficient the carriers' own sign, and leave the Fermi level within 0.5 eV of the gap. At 600 and 900 K it is still rising at one of those limits."], "on_the_method": {"known_error": "In our only tests with gaps over 1 eV in r²SCAN, on three oxides and TiCoSb, whose gaps reach 2.2 eV, it fell short of all 14 measured coefficients, typically by a third."}}, "run_times": {"this_property": ["r²SCAN+SOC single point with band energies, 3 runs (10 atoms, 4×4×4 k-mesh): from 11 s (bands at 48 k-points) to 27 s (bands at 279 k-points) on 16 vCPUs (AMD EPYC), summing to 54 s.", "BoltzTraP2, band interpolation and Boltzmann transport (10 atoms, 9 bands, 415 irreducible k-points): 7 s on 4 vCPUs (Intel Xeon).", "BoltzTraP2, band interpolation and search for valleys (10 atoms, 9 bands, 415 irreducible k-points): 3 s on 4 vCPUs (Intel Xeon).", "Together these used 15 vCPU-minutes."]}}